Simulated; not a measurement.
{"formula": "Sr5Sn2As6", "space_group": "Pbam", "property": "barrier to an ion's migration", "of": {"ion": "Sr", "charge": 2, "mechanism": "interstitial", "path": "the easiest that leads in all three directions"}, "method": {"name": "r²SCAN+rVV10 in a supercell, on paths from nudged elastic bands in the learned potential PET-OMat", "program": "The DFT code, with UPET 0.3.1 and ASE 3.30 for the paths", "known_error": "For insulators' own interstitials we have compared only four barriers with measurements, and plain r²SCAN was 0.2 to 0.4 eV too low for F in three fluorites, and 0.06 for Ag in AgBr; the highest of those barriers is about 1.0 eV."}, "notes": ["The barrier is the least energy, above the lowest form of one isolated interstitial, at which the hops that were found join into one network in three directions. The energy to make the interstitial, its binding to other defects, and zero-point motion are left out.", "The potential's own figures, the hops' lengths and the size corrections come from structures that the learned potential PET-OMat relaxed and DFT didn't. The potential was trained on PBE, and has no notion of charge.", "Each energy has its own size correction, for the strain between the defect and its periodic copies, which the potential finds in a cell of 312 atoms.", "Within one search, any second potential only recalculates the energies, with no atom moved, and its figures aren't given here.", "The search follows a limited number of forms and hops, and can miss a lower path.", "Fixed settings of the search for hops, unless a run says otherwise: BFGS relaxes the defect's forms to 0.015 eV/Å or for 150 steps, whichever comes first. Each hop is first relaxed halfway along, in up to 5 of the roomiest ways past the atoms in between. Only hops that may bear on a barrier, and a few more, get a band, by one of those ways. Another way gets one only if its middle lies below that band's top, so a lower way can be missed. A band starts with 5 to 9 images between its ends, and has springs of 1 eV/Å² and the improved tangent. FIRE moves it to 0.3 eV/Å or for 25 steps, and then, with its top image climbing and looser limits for the others, to 0.04 eV/Å or for 80 steps. A band that passes a resting place is split there. A top image that hasn't settled is then moved on its own, by BFGS. A hop is given up if its ends relax to other places, if over 0.12 eV/Å is left on its top image, or if an atom jumps over 2.2 Å between images. In a larger cell BFGS relaxes each form and saddle to 0.01 eV/Å or for 110 steps, with a saddle kept from moving along its unstable mode, or along its band if none is found. It counts as lost there if its fastest atom's distance to one of its 4 nearest neighbours changes by over 0.3 Å. Any band still running 120 minutes into the search is stopped, and so is any relaxation at 180 minutes.", "Fixed settings of the denser bands in PET-OMat: up to 12 hops that still have no saddle, and may decide the easiest path or the barrier that was asked for, get such bands from two starts, and keep the lower. Those have 7 to 35 images between their ends, whatever number the run has set, and springs of 5 eV/Å². FIRE moves them whole for up to 250 steps, and only then do their top images climb, by BFGS. They are given up 220 minutes into the search, and in this potential the search's other two limits on time are 180 minutes longer than usual.", "Fixed settings of DFT's correction of a hop: it takes up to 10 quasi-Newton steps, which start from the potential's force constants and move no atom over 0.2 Å. They end once the next is predicted to change the energy by under 0.02 eV, or 0.06 after the last that is allowed, and that change is added. A saddle whose first forces reach 0.15 eV/Å (rms) is also tested by a step off it, if any step is left.", "The values leave out spin–orbit coupling."], "caution": "The crystal's structure or ground state is in some doubt; see the notes after the results.", "structure": {"cell": {"a": 12.466, "b": 14.123, "c": 4.248}, "sites": [["Sr", "2a", 0, 0, 0], ["Sr", "4g", 0.1213, 0.2417, 0], ["Sr", "4g", 0.1293, 0.5681, 0], ["Sn", "4h", 0.2143, 0.8955, 0.5], ["As", "4g", 0.1315, 0.8039, 0], ["As", "4h", 0.0768, 0.397, 0.5], ["As", "4h", 0.1702, 0.0774, 0.5]], "relaxed_in": "r²SCAN+rVV10", "starting_structure": "a measured one from the Crystallography Open Database"}, "values": {"barrier_in_all_three_directions_eV": 2.35, "hops_calculated_in_DFT": [{"between": "two like interstitial sites", "length_Å": 5.9, "direction": "in the ab plane", "saddle_above_the_lowest_form_eV": 2.35}, {"between": "two like interstitial sites", "atoms_move_by_Å": [5.14, 2.65], "saddle_above_the_lowest_form_eV": 2.35}], "neighbours_of_the_moving_ion": {"at_the_limiting_saddle": "4 As at 2.83 to 3.15 Å and 2 Sr at 3.33 to 3.37 Å", "nearest_other_atom_there": "Sn at 4.06 Å", "nearest_As_there_had_they_not_moved": "2.34 to 3.20 Å"}, "size_correction_in_the_barrier_eV": 0.09, "by_the_learned_potential_alone": {"barrier_in_all_three_directions_eV": 2.12, "energies_along_the_limiting_hop_without_size_correction_eV": [0.0, 0.72, 0.22, 0.16, 0.23, 0.24, 0.76, 2.02, 1.35, 0.46, 0.01, 0.48, 0.7, 0.36, 0.01], "limiting_hop_bows_by_Å": 2.3}}, "ground_state": {"method": "r²SCAN+rVV10", "program": "dft", "energy_above_hull_meV_per_atom": 0, "magnetic_order": "none"}, "notes_on_the_results": {"notes": ["The supercell has 78 atoms and repeats every 12.5 Å, with the crystal's lattice held. The interstitial is made by adding Sr²⁺, against a uniform background charge, so no polaron goes with it. PET-MAD was tried first, but didn't reach the saddle of a hop that might decide the barrier.", "As the potential relaxes it, without DFT, the interstitial is at (0.38, 0.18, 0.50), with 4 As at 2.88 to 3.04 Å, 2 Sr at 3.19 Å and 1 Sn at 3.32 Å.", "The path passes a resting place that DFT didn't calculate, and that the potential, on a structure that it alone relaxed, puts within 0.16 eV of the lowest form. If DFT had it lower than that form, the barrier would be higher by the difference. The path also needs 2 other kinds of hop, with lower saddles, which this calculation left to the potential. The search tries no hop longer than 6.3 Å, and the 2.35 eV hop is nearly that long, so it may have missed a lower path. As the potential relaxes it, the path of the 2.35 eV hop bows 2.3 Å, so there may be other ways between its ends, which weren't followed.", "In the potential, and before any correction for the cell's size, the limiting hop has a resting place on the way, 2.02 eV below the saddle.", "On the potential's interstitial and saddle, r²SCAN+rVV10 found forces of 0.06 eV/Å (rms). Relaxing them in r²SCAN+rVV10 moved atoms by up to 0.13 Å. That took 1 step for the interstitial and 1 step for the saddle.", "Of 7 candidate hops, the potential has a finished band for each. With no correction for the cell's size, it has the limiting hop's top at 2.02 eV. The lowest hops that this calculation left to the potential are one in which 2 atoms move together, by 2.66 and 2.65 Å, with its top at 0.72 eV; one of 4.25 Å along c, at 1.55 eV; one in which 2 atoms move together, by 3.97 and 3.83 Å, at 1.64 eV.", "The easiest path, which crosses the crystal along c, takes 0.83 eV without a size correction, by a calculation that rests partly on structures which only the potential PET-MAD relaxed.", "The remaining notes are on the crystal's structure and ground state.", "In r²SCAN+rVV10, a gap as narrow as this crystal's is often half the real one, or less."]}, "run_times": {"this_property": ["The learned potential PET-MAD, relaxations and nudged elastic bands for an interstitial's hops, then single points of the smaller cell in PET-OMat (79 atoms, at least 29 paths, minima and saddles relaxed again with 313 atoms): 3.9 h on 16 vCPUs (AMD EPYC).", "The learned potential PET-OMat, relaxations and nudged elastic bands for an interstitial's hops, then single points of the smaller cell in PET-MAD (79 atoms, at least 7 paths, minima and saddles relaxed again with 313 atoms): 39 min on 16 vCPUs (Intel Xeon).", "The learned potential PET-OMat, finite-difference Hessian to precondition DFT's steps, 3 runs (79 atoms): 48 to 50 s each on 4 vCPUs (AMD EPYC), summing to 2.5 min.", "r²SCAN+rVV10 single point, 6 runs (79 atoms, 2 k-points, charged cell): 22 to 33 s each on 16 vCPUs (Intel Xeon), summing to 2.7 min.", "Together these used 74 vCPU-hours."]}}